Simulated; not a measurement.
{"formula": "TiIr3Al2", "space_group": "P4/mmm", "property": "orbital make-up of the electronic states", "method": {"name": "r²SCAN, with Löwdin's projections of the states", "program": "our DFT code", "known_error": "In our tests on 61 crystals, our DFT code and VASP agreed within 0.05 eV on a centre and 1 point on a share nine times in ten, but another choice of orbitals often changes a share by 10 to 60% of itself, and typically moves a centre by 0.1 eV, or by 0.3 for an early metal's d and 0.7 for a metal's p."}, "notes": ["Our DFT code projects the states on free atoms' orbitals, made orthogonal by Löwdin's method, and our own script averages over energy, so counts and shares are approximate.", "A shell's centre is the mean energy of the middle 80% of its filled states, over all its element's atoms, and its marks are the means around their 10% and 90% points. Its count includes its share of the bonds, so a formally empty shell has one too.", "Energies are from the Fermi level, and states are counted down to −12 eV, or −17 for Ti 3d and Al 3p. A shell may have gaps between its marks, so its centre is a mean and needn't be a level. Weight in a distant band can pull a mark far out, and the centre too.", "Densities of states are of both spins, and are converged to about 5%, except beside narrow peaks and in dips. Those at the Fermi level are averaged over about 0.1 eV, so beside a steep edge they take in its tail.", "The rest of the states lies in shells that aren't named, such as most elements' outer s, or in no orbital, as between the atoms. Most metals' empty p shells aren't projected on, so their neighbours' counts and shares take in part of that weight.", "These states are calculated without spin–orbit coupling, which would split Ir 5d."], "structure": {"cell": {"a": 2.926, "c": 9.762}, "sites": [["Ti", "1a", 0, 0, 0], ["Ir", "1d", 0.5, 0.5, 0.5], ["Ir", "2h", 0.5, 0.5, 0.1812], ["Al", "2g", 0, 0, 0.34]], "relaxed_in": "r²SCAN", "starting_structure": "a calculated one from the Alexandria database"}, "values": {"filled_shells": {"Ti 3d": {"electrons_per_atom": 2.8, "centre_eV": -2.72, "lower_mark_eV": -5.2, "upper_mark_eV": -0.4}, "Ir 5d": {"electrons_per_atom": 8.1, "centre_eV": -3.5, "lower_mark_eV": -5.9, "upper_mark_eV": -1.5}, "Al 3p": {"electrons_per_atom": 2.2, "centre_eV": -5.02, "lower_mark_eV": -8.7, "upper_mark_eV": -1.5}}, "states_at_the_fermi_level_per_eV_per_atom": 0.31, "mean_states_per_eV_per_atom_in_ranges_from_the_fermi_level": {"−1.5 to 0 eV": 0.41, "−0.3 to 0 eV": 0.35, "0 to 0.3 eV": 0.38, "0 to 1.5 eV": 0.51}, "shares_at_the_fermi_level_percent": {"Ti 3d": 41, "Ir 5d": 39, "Al 3p": 9, "the rest": 11}, "states_at_the_fermi_level_per_eV_per_atom_of_its_element": {"Ti 3d": 0.77, "Ir 5d": 0.25, "Al 3p": 0.085}}, "ground_state": {"method": "r²SCAN", "program": "our DFT code", "energy_above_hull_meV_per_atom": 32, "magnetic_order": "none"}, "notes_on_the_results": {"notes": ["Within 1.5 eV of the Fermi level the density of states, per eV and atom and averaged over about 0.1 eV, is highest (0.86) at +1.40 eV. Within 1.5 eV of the Fermi level it is lowest (0.30) at +0.70 eV."]}, "run_times": {"this_property": ["Our DFT code, r²SCAN single point with density of states (6 atoms, 576 k-points, 3,388-point k-mesh for the density of states): 25 s on 4 vCPUs (AMD EPYC)."]}}